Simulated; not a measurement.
{"formula": "BiGaIr2S6", "space_group": "P2_1/m", "property": "point defect", "of": {"defect": "Pb on Bi's site"}, "method": {"name": "HSE06 supercell at one k-point, with the atoms held where r²SCAN left them after a search in PBEsol, and corrected for its size", "program": "VASP 6.6.1, with our DFT code for the band gap and the permittivities, and pydefect 0.10.1 for the correction"}, "notes": ["Charges from +1 to −1 were calculated, in a supercell of 60 atoms whose images lie 10.6 Å apart. There, at one mean-value k-point, away from Γ, VASP relaxed eight defect structures with PBEsol, and then, with r²SCAN, the best at each charge that the defect held. A relaxation stops, often at its first step in the second functional, once it is predicted to gain under 4 meV more in the first or 8 meV in the second, and that gain is counted. One that runs out of steps may have up to 50 meV left. The size correction (after Kumagai and Oba) uses a static permittivity of 13 to 26 by axis.", "Spin–orbit coupling is left out, and could move a level in the 6p shell of Pb by half an eV or more, though hardly one in its 6s shell.", "Only the nearest neighbours are listed, so longer bonds may be left out."], "caution": "Some of these results are doubtful; see the notes after them.", "values": {"host_band_gap_eV": 1.65, "stable_charges": [0, -1], "transition_levels": [{"charges": "0/-1", "above_valence_band_eV": null, "below_conduction_band_eV": null}]}, "structure": {"cell": {"a": 10.56, "b": 3.683, "c": 11.565, "beta": 116.24}, "sites": [["Bi", "2e", 0.0995, 0.25, 0.372], ["Ga", "2e", 0.6623, 0.25, 0.9211], ["Ir", "2e", 0.2516, 0.25, 0.7526], ["Ir", "2e", 0.4572, 0.25, 0.3532], ["S", "2e", 0.0499, 0.25, 0.7963], ["S", "2e", 0.2537, 0.25, 0.1446], ["S", "2e", 0.4587, 0.25, 0.7228], ["S", "2e", 0.6322, 0.25, 0.5699], ["S", "2e", 0.6399, 0.25, 0.107], ["S", "2e", 0.8554, 0.25, 0.3917]], "relaxed_in": "r²SCAN", "starting_structure": "a calculated one from the Open Quantum Materials Database"}, "ground_state": {"method": "r²SCAN", "program": "our DFT code", "energy_above_hull_meV_per_atom": 28, "magnetic_order": "none"}, "notes_on_the_results": {"notes": ["VASP then ran HSE06 on two of the defect's structures and on the perfect cell, with the atoms held. Those are the states that were stable in r²SCAN or might become so, and the hybrid hasn't tested any other charge. The valence-band top is the perfect cell's highest level, moved by r²SCAN's step from its k-point to the true top, and the gap of 1.6 eV is HSE06's by our DFT code. These values leave out spin–orbit coupling, which narrows the ground state's gap by 0.07 eV.", "A carrier is widely spread in the hybrid. In so small a cell its exchange with itself and the size correction then make its level too deep, so that isn't settled. In our tests such acceptors came out 0.15 to 0.35 eV deeper than measured.", "As the Fermi level rises through the gap, the defect's charge goes from 0 to −1. (0/−1) isn't settled, and came out 0.20 eV above the valence-band top and 1.44 eV below the conduction-band bottom. No positive state was found to be stable in the gap.", "Counting from the valence-band top, the study from r²SCAN's energies, in the same gap, has (0/−1) shallow, about 0.039 eV from the valence-band top by a hydrogen-like model.", "At a charge of −1, it has 7 S at 2.75 to 3.21 Å, where Bi had 7 S at 2.64 to 3.19 Å. At a charge of 0, with one unpaired electron and 48% of the atoms' spin on two Ir, four S and one Pb, it has 7 S at 2.73 to 3.23 Å, where Bi had 7 S at 2.64 to 3.19 Å.", "At a charge of 0 a carrier has a wide orbital, which in so small a cell gains up to 0.11 eV too much by exchange with itself, so it may be bound that much less.", "The remaining notes are on the crystal's structure and ground state.", "Spin–orbit coupling narrows the gap in r²SCAN little, if at all. In our tests on such compounds of Pb, Bi or Po, that gap was typically 20 to 30% narrower than HSE06's, which may itself be too wide."], "on_the_method": {"known_error": "Only two deep acceptors' levels were checked, which were 0.06 and 0.13 eV deeper than measured."}}, "run_times": {"this_property": ["Our DFT code, r²SCAN single point (20 atoms, 24 k-points): 22 s on 4 vCPUs (AMD EPYC).", "Our DFT code, r²SCAN single point (20 atoms, 100 k-points): 16 s on 16 vCPUs (AMD EPYC).", "Our DFT code, HSE06 single point with band energies (20 atoms, 48 k-points, bands at 4 k-points): 3.1 min on 32 vCPUs (AMD EPYC).", "Our DFT code, r²SCAN single point with band energies (20 atoms, 70 k-points, bands at 4 k-points): 10 s on 16 vCPUs (AMD EPYC).", "Our DFT code, r²SCAN DFPT Γ-point phonons, permittivity and Born charges with their ground state (20 atoms, 70 k-points, further k-points of its own for the field's response): 3.5 min on 16 vCPUs (AMD EPYC).", "pydefect, finite-size charge corrections, 8 runs: 2 to 3 s each on 4 vCPUs (AMD EPYC), summing to 19 s.", "Its runs, timed or not, include those on the perfect crystal, and the semilocal search for the defect's structures."]}}